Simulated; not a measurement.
{"formula": "RbAgScCl6", "space_group": "C2", "property": "orbital make-up of the electronic states", "method": {"name": "r²SCAN+rVV10, with Löwdin's projections of the states", "program": "our DFT code", "known_error": "In our tests on 61 crystals, our DFT code and VASP agreed within 0.05 eV on a centre and 1 point on a share nine times in ten, but another choice of orbitals often changes a share by 10 to 60% of itself, and typically moves a centre by 0.1 eV, or by 0.3 for an early metal's d and 0.7 for a metal's p."}, "notes": ["Our DFT code projects the states on free atoms' orbitals, made orthogonal by Löwdin's method, and our own script averages over energy, so counts and shares are approximate.", "A shell's centre is the mean energy of the middle 80% of its filled states, over all its element's atoms, and its marks are the means around their 10% and 90% points. Its count includes its share of the bonds, so a formally empty shell has one too.", "Energies are from the valence-band top, and states are counted down to −12 eV, or −17 for Rb 4p, Sc 3d and Cl 3p. A shell may have gaps between its marks, so its centre is a mean and needn't be a level. Weight in a distant band can pull a mark far out, and the centre too.", "The shares of the highest filled and the lowest empty state are means over any states that are degenerate with them. Those within 0.3 eV can differ, since a flatter band nearby can outweigh that state.", "The rest of the states lies in shells that aren't named, such as most elements' outer s, or in no orbital, as between the atoms. Most metals' empty p shells aren't projected on, so their neighbours' counts and shares take in part of that weight.", "The d shell of Sc is wide enough to take in part of the neighbours' states, so its weight in the filled states can be too high.", "These states are calculated without spin–orbit coupling, which would split Rb 4p.", "The remaining notes are on the crystal's structure and ground state.", "Without a U, the gap in r²SCAN+rVV10 of a compound with moments on an open d shell can be several times too narrow.", "r²SCAN+rVV10 can choose the wrong magnetic order, or give one to a crystal that really has none."], "caution": "The crystal's structure or ground state is in some doubt; see the notes after the results.", "structure": {"cell": {"a": 6.915, "b": 10.976, "c": 7.073, "beta": 94.21}, "sites": [["Rb", "2a", 0, 0, 0], ["Ag", "2b", 0, 0.3136, 0.5], ["Sc", "2b", 0, 0.6579, 0.5], ["Cl", "4c", 0.1194, 0.4802, 0.7102], ["Cl", "4c", 0.1652, 0.7908, 0.7299], ["Cl", "4c", 0.1967, 0.1575, 0.6803]], "relaxed_in": "r²SCAN+rVV10", "starting_structure": "a calculated one from the Alexandria database"}, "values": {"filled_shells": {"Rb 4p": {"electrons_per_atom": 6.0, "centre_eV": -9.05, "lower_mark_eV": -9.1, "upper_mark_eV": -9.0}, "Ag 4d": {"electrons_per_atom": 9.5, "centre_eV": -3.1, "lower_mark_eV": -4.4, "upper_mark_eV": -1.0}, "Sc 3d": {"electrons_per_atom": 1.5, "centre_eV": null, "lower_mark_eV": null, "upper_mark_eV": -1.5}, "Cl 3p": {"electrons_per_atom": 5.5, "centre_eV": -2.07, "lower_mark_eV": -3.7, "upper_mark_eV": -0.9}}, "shares_within_0.3_eV_of_the_valence_band_top_percent": {"Cl 3p": 71, "Ag 4d": 27, "Sc 3d": 1, "the rest": 2}, "shares_within_0.3_eV_of_the_conduction_band_bottom_percent": {"Cl 3p": 61, "Ag 4d": 36, "Sc 3d": 1, "the rest": 2}, "shares_of_the_highest_filled_state_percent": {"Cl 3p": 73, "Ag 4d": 26, "the rest": 1}, "shares_of_the_lowest_empty_state_percent": {"Cl 3p": 59, "Ag 4d": 37, "Sc 3d": 1, "the rest": 3}, "other_spins_edge_below_the_valence_band_top_eV": 0.28, "other_spins_edge_above_the_conduction_band_bottom_eV": 3.16, "top_and_bottom_have_opposite_spins": true}, "ground_state": {"method": "r²SCAN+rVV10", "program": "our DFT code", "energy_above_hull_meV_per_atom": 62, "magnetic_order": "ferromagnetic", "kind_of_order_is_decided_in_this_method": false}, "notes_on_the_results": {"notes": ["Part of Sc 3d lies far down, among the s bands, which pull its lower mark down to −11.4 eV, and can pull its centre too, which comes out at −3.10 eV, so neither is given as a value.", "The highest energy at which Rb 4p holds most of the states is −9.01 eV, and the next band begins 4.00 eV above that.", "The remaining notes are on the crystal's structure and ground state.", "The magnetic order is undecided, since the lowest states are too close to rank with confidence.", "The gap depends on the order: in r²SCAN+rVV10 and on the same k-points, another state, with opposed spins and no net moment, has a gap that is 0.05 eV wider."]}, "run_times": {"this_property": ["Our DFT code, r²SCAN+rVV10 single point with density of states (9 atoms, 100 k-points, 800-point k-mesh for the density of states, spin-polarised): 1.8 min on 16 vCPUs (Intel Xeon)."]}}